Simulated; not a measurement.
{"formula": "Mn2P2O7", "space_group": "P2_1/c", "property": "lattice thermal conductivity", "of": {"temperature_K": 300}, "method": {"name": "the phonons' Boltzmann equation with three-phonon, four-phonon and isotope scattering but none by spins, and wave-like tunnelling between branches, on forces from r²SCAN+U", "program": "The DFT code, phono3py 4.13 and FourPhonon 1.3, with our own scripts for the force constants", "known_error": "In our tests near 300 K, some in PBEsol, crystals that were too anharmonic for this method or had imaginary modes came out at 0.3 to 4 times the measured value."}, "notes": ["The crystal is taken as perfectly ordered, and any mixing of its elements on one kind of site, as in a solid solution, would usually lower the conductivity, and greatly if their masses differ widely.", "The forces are those of the antiferromagnetic state that was calculated, at 0 K. Heat that the spins carry is left out, and so is their scattering of phonons. That scattering would lower the lattice's part, above all where the spins are disordered. In our test at 300 K, MnF₂, MnO and MnTe, and NiO and Fe₂O₃ with a U, came out at 0.7 to 1.4 times their measured conductivities, but Cr₂O₃ at 3.4 times.", "An element's sites are numbered in the order in which the structure lists them.", "Wavevectors q are in the reciprocal axes of the conventional cell.", "The remaining notes are on the crystal's structure and ground state.", "In our tests on oxides of divalent Mn or Ni, the gap in r²SCAN with a U was mostly too narrow, by up to 1.8 eV.", "r²SCAN+U can choose the wrong magnetic order, or give one to a crystal that really has none."], "caution": "Some of these results are doubtful; see the notes after them.", "structure": {"cell": {"a": 4.547, "b": 10.328, "c": 5.407, "beta": 97.12}, "sites": [["Mn", "4e", 0.3975, 0.1534, 0.5899], ["P", "4e", 0.1418, 0.6103, 0.35], ["O", "2a", 0, 0, 0], ["O", "4e", 0.1133, 0.1977, 0.2533], ["O", "4e", 0.2878, 0.5442, 0.1438], ["O", "4e", 0.3703, 0.6781, 0.5357]], "relaxed_in": "r²SCAN+U (U = 1.7 eV on Mn)", "starting_structure": "a calculated one from the Alexandria database"}, "values": {"conductivity_W_per_m_K": null}, "ground_state": {"method": "r²SCAN+U", "program": "dft", "energy_above_hull_meV_per_atom": 0, "magnetic_order": "antiferromagnetic"}, "notes_on_the_results": {"notes": ["The conductivity isn't settled, since the calculation gives its phonons a mean width of 8.2% of their frequencies, which is too wide for the method, whose limit is 8%. That width may be the method's error, since the crystal has stiff bonds, with phonons up to 1207 cm⁻¹, and where such bonds swing, as in a molecular ion, this method can overstate four-phonon scattering. Without four-phonon scattering, whose calculated rates are unsure once they are so high, the mean width would be 3.4%. The fitted force constants give no imaginary phonon.", "The solution itself came to 1.64 W/(m K), as a mean over directions. That and the figures below may be far off, and count as no values. In our tests, crystals that were too anharmonic mostly came out at 0.4 to 0.9 times their measured conductivities, but CuI at 4 times. The force constants were fitted to the forces in 36 randomly displaced supercells, with Born charges found by perturbation theory with PBEsol+U, on the crystal as relaxed in that, with a U of 3.9 eV on Mn.", "By direction, the solution came to 1.49 W/(m K) along a, 1.71 along b and 1.71 along c.", "The heat capacity is 2.43 MJ/(m³ K). In displacements as large as classical thermal motion's, the cubic forces are 13% of the harmonic ones. The strongest bonds set that figure, which says little of a loosely held atom. Over all the modes, most of which carry little heat, the phonons' widths are on average 8.2% of their frequencies, and would be 3.4% without four-phonon scattering. Four-phonon collisions make 26% of the scattering of those that carry the heat.", "Half of the heat is carried by phonons below 70 cm⁻¹, and nine tenths below 289, in a spectrum that reaches 1207 and whose widest gap runs from 714 to 932. Half is carried by free paths of over 3.5 nm, in modes that hold 0.98% of the heat capacity. Half is carried by phonons that are faster than 3.0 km/s, and half by those that live longer than 1.5 ps. These medians follow whichever modes still carry the heat, so more scattering can raise them.", "By frequency, in steps of 100 cm⁻¹ from zero, the shares of the heat are 57, 24, 10, 2, 2 and 3%, with 2% above 600. By branch, counted from the lowest at each wavevector, the first 6 carry 31, 17, 6, 2, 2 and 3%, and the other 60 together 39%.", "These are the 8 modes with the largest shares of the heat on this mesh of 315 wavevectors, each with its number of equivalent wavevectors, its frequency, speed and lifetime, and their joint share: branch 1 at q = (0, 1/5, 0), ×2, 24 cm⁻¹, 3.6 km/s, 52 ps, 8.9%; branch 1 at q = (0, 0, 1/7), ×2, 35 cm⁻¹, 3.9 km/s, 14 ps, 4.2%; branch 1 at q = (1/9, 1/5, 0), ×4, 34 cm⁻¹, 3.1 km/s, 11 ps, 3.2%; branch 1 at q = (1/9, 1/5, −1/7), ×4, 41 cm⁻¹, 3.2 km/s, 7.5 ps, 2.3%; branch 2 at q = (0, 0, 1/7), ×2, 38 cm⁻¹, 4.4 km/s, 5.8 ps, 2.3%; branch 2 at q = (1/9, 0, 1/7), ×2, 45 cm⁻¹, 3.3 km/s, 12 ps, 2.0%; branch 2 at q = (0, 1/5, 1/7), ×4, 48 cm⁻¹, 4.2 km/s, 3.5 ps, 2.0%; branch 1 at q = (1/9, 0, 0), ×2, 34 cm⁻¹, 4.2 km/s, 5.8 ps, 1.9%. The modes nearest Γ also stand for the longer waves that the mesh misses, so their shares, and those of the lowest frequencies, depend on the mesh. The four-phonon rates are sampled at random, so the lifetime and share of a mode that is scattered mostly that way can be far off.", "It would be 47% higher without four-phonon scattering, the same with one isotope of each element, and the same by relaxation times. Tunnelling between modes gives 34% of it, or 0.55 W/(m K), which is left out of the shares of the heat above. Our own correction for the longest sound waves, which phono3py's mesh samples poorly, gives 9% of the conductivity. In grains of 100 nm, whose walls scatter every phonon, it is 1.47 W/(m K), or 90% as much. That includes 0.56 W/(m K) of tunnelling, which was calculated again with the walls' scattering added to the modes' widths. Of the heat in those grains, tunnelling aside, half is carried below 101 cm⁻¹ and nine tenths below 313, and the lowest three branches carry 46%. With tunnelling, the conductivity within such a grain is 1.40 W/(m K) along a, 1.44 along b and 1.55 along c. Tunnelling isn't calculated again for the mean values without four-phonon scattering and with one isotope of each element, but is held at 0.55 W/(m K).", "By the fitted force constants, the lowest optical mode at Γ is 70 cm⁻¹, with 87% of its kinetic energy on O (57% on O1 and 15% on O3); and the lowest mode of the waves that double the cell, at q = (1/2, 1/2, 1/2), is 43 cm⁻¹, with 82% of its kinetic energy on O (51% on O1 and 18% on O3) and 10% on Mn. A mode can be low because its atoms are heavy, so these shares needn't show which atom is held most loosely.", "At 300 K its phonons are strongly damped. Heat then also shifts their frequencies, which is left out, and can change the value by a third or more. The widths and the four-phonon share may be too high, and the conductivity too low, since the crystal has stiff bonds, with phonons up to 1207 cm⁻¹, and where such bonds swing, as in a molecular ion, this method can overstate four-phonon scattering.", "A separate calculation of its harmonic spectrum, by frozen waves, found no imaginary mode at its own wavevectors."]}, "run_times": {"this_property": ["Drawing of randomly displaced supercells: 4 s on 4 vCPUs (AMD EPYC).", "r²SCAN+U single point, 40 runs (spin-polarised): from 11 s (132 atoms, 2 k-points) to 3.0 min (176 atoms, 4 k-points) on 16 vCPUs, summing to 38 min.", "PBEsol+U single point, 2 runs (44 atoms, spin-polarised): 9 s (20 k-points) and 40 s (84 k-points) on 16 vCPUs (Intel Xeon).", "PBEsol+U relaxation (44 atoms, 20 k-points, spin-polarised, 6 steps): 11 s on 16 vCPUs (AMD EPYC).", "PBEsol+U single point with band energies, 2 runs (44 atoms, 84 k-points, spin-polarised): 29 s (bands at 15 k-points) and 60 s (bands at 75 k-points) on 16 vCPUs (AMD EPYC).", "PBEsol+U DFPT permittivity and Born charges with their ground state (44 atoms, 20 k-points, further k-points of its own for the field's response, spin-polarised): 82 s on 16 vCPUs (Intel Xeon).", "phono3py and FourPhonon, phonon Boltzmann transport with three-phonon scattering and randomly sampled four-phonon processes, after a fit of force constants to given forces (22 atoms, 315 three-phonon q-points): 9.2 min on 16 vCPUs (Intel Xeon).", "Together these used 14 vCPU-hours."]}}